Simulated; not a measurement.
{"formula": "C12H6Br4", "space_group": "C2/c", "property": "orbital make-up of the electronic states", "method": {"name": "r²SCAN+rVV10, with Löwdin's projections of the states", "program": "our DFT code", "known_error": "In our tests on 61 crystals, our DFT code and VASP agreed within 0.05 eV on a centre and 1 point on a share nine times in ten, but another choice of orbitals often changes a share by 10 to 60% of itself, and typically moves a centre by 0.1 eV, or by 0.3 for an early metal's d and 0.7 for a metal's p."}, "notes": ["Our DFT code projects the states on free atoms' orbitals, made orthogonal by Löwdin's method, and our own script averages over energy, so counts and shares are approximate.", "A shell's centre is the mean energy of the middle 80% of its filled states, over all its element's atoms, and its marks are the means around their 10% and 90% points. Its count includes its share of the bonds, so a formally empty shell has one too.", "Energies are from the valence-band top, and states are counted down to −12 eV, or −17 for C 2p and Br 4p. A shell may have gaps between its marks, so its centre is a mean and needn't be a level. Weight in a distant band can pull a mark far out, and the centre too.", "The shares of the highest filled and the lowest empty state are means over any states that are degenerate with them. Those within 0.3 eV can differ, since a flatter band nearby can outweigh that state.", "The rest of the states lies in shells that aren't named, such as most elements' outer s, or in no orbital, as between the atoms.", "These states are calculated without spin–orbit coupling, which would split Br 4p.", "The remaining notes are on the crystal's structure and ground state.", "In a crystal of molecules, the gap in r²SCAN+rVV10 was typically 35 to 45% narrower than by G₀W₀ in our tests."], "values": {"filled_shells": {"C 2p": {"electrons_per_atom": 3.0, "centre_eV": null, "lower_mark_eV": null, "upper_mark_eV": -0.9}, "H 1s": {"electrons_per_atom": 0.7, "centre_eV": -5.83, "lower_mark_eV": -9.2, "upper_mark_eV": -3.4}, "Br 4p": {"electrons_per_atom": 5.1, "centre_eV": -2.3, "lower_mark_eV": -5.6, "upper_mark_eV": -0.7}}, "shares_within_0.3_eV_of_the_valence_band_top_percent": {"C 2p": 67, "Br 4p": 32, "the rest": 1}, "shares_within_0.3_eV_of_the_conduction_band_bottom_percent": {"C 2p": 91, "Br 4p": 2, "the rest": 6}, "shares_of_the_highest_filled_state_percent": {"C 2p": 73, "Br 4p": 26, "the rest": 1}, "shares_of_the_lowest_empty_state_percent": {"C 2p": 89, "Br 4p": 3, "H 1s": 1, "the rest": 7}}, "structure": {"cell": {"a": 16.639, "b": 7.196, "c": 11.096, "beta": 110.9}, "sites": [["C", "8f", 0.0073, 0.2175, 0.3195], ["C", "8f", 0.0339, 0.2274, 0.584], ["C", "8f", 0.0449, 0.2753, 0.008], ["C", "8f", 0.059, 0.2722, 0.1387], ["C", "8f", 0.0871, 0.1666, 0.4101], ["C", "8f", 0.0987, 0.1738, 0.5399], ["H", "8f", 0.0451, 0.232, 0.6861], ["H", "8f", 0.1206, 0.3138, 0.2081], ["H", "8f", 0.1389, 0.1209, 0.3796], ["Br", "8f", 0.1366, 0.3448, 0.9538], ["Br", "8f", 0.2065, 0.1065, 0.6649]], "relaxed_in": "r²SCAN+rVV10", "starting_structure": "a measured one from the Crystallography Open Database"}, "ground_state": {"method": "r²SCAN+rVV10", "program": "our DFT code", "energy_above_hull_meV_per_atom": 190, "magnetic_order": "none"}, "notes_on_the_results": {"notes": ["Part of C 2p lies far down, among the s bands, which pull its lower mark down to −12.3 eV, and can pull its centre too, which comes out at −5.45 eV, so neither is given as a value."]}, "run_times": {"this_property": ["Our DFT code, r²SCAN+rVV10 single point with density of states (44 atoms, 48 k-points, 486-point k-mesh for the density of states): 2.5 min on 16 vCPUs (Intel Xeon)."]}}